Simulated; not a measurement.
{"formula": "Ni14GaGe", "space_group": "P4/mmm", "property": "magnetic ground state among collinear orders", "method": {"name": "r²SCAN", "program": "dft", "known_error": "On metals of V to Ni other than oxides and halides in our tests, it told rightly whether a magnet has a net moment or is an antiferromagnet in 82 of 96, made strong magnets' net moments 14% too large on average, and gave moments to 13 of 22 that have no magnetic order. Its competing phases and elements may have used any of our builds. Put on one zero, their energies agreed within 0.13 meV per atom in nine of ten, but about one magnetic run in fifty ended in another state."}, "notes": ["The moments are spins alone, and a site's is that within a sphere whose radius is about 0.4 of its atom's shortest bond.", "A label such as Ni1 counts that element's sites, in the structure's order.", "Moments that are too large can reverse the polarisation's sign, as they do in iron.", "In our tests r²SCAN made most magnetic metals' net moments too large, a few by over half. A weak moment can be several times too large, and even a large one may not be real."], "caution": "Some of these results are doubtful; see the notes after them.", "values": {"magnetic_order": "ferromagnetic", "kind_of_order_is_decided_in_this_method": true, "net_moment_μB_per_formula_unit": 8.19, "magnetisation_T": 0.55, "site_moments_μB": {"Ni1": 0.9, "Ni2": 0.92, "Ni3": 0.37, "Ni4": 0.78, "Ni5": 0.61}, "spin_polarisation_at_fermi_level_percent": -75, "list_of_orders": [{"order": "parallel spins", "energy_meV_per_magnetic_atom": 0}, {"order": "spins opposed in all of the Ni5–Ni5 pairs at 3.57 Å (0.6 to 0.9 μB on only 6/7 of the Ni)", "energy_meV_per_magnetic_atom": 6.6}, {"order": "no moments", "energy_meV_per_magnetic_atom": 61}]}, "structure": {"cell": {"a": 4.974, "c": 6.999}, "sites": [["Ni", "1a", 0, 0, 0], ["Ni", "1c", 0.5, 0.5, 0], ["Ni", "2e", 0, 0.5, 0.5], ["Ni", "2f", 0, 0.5, 0], ["Ni", "8r", 0.2504, 0.2504, 0.2447], ["Ga", "1b", 0, 0, 0.5], ["Ge", "1d", 0.5, 0.5, 0.5]], "relaxed_in": "r²SCAN", "starting_structure": "a calculated one from the Alexandria database"}, "ground_state": {"method": "r²SCAN", "program": "dft", "energy_above_hull_meV_per_atom": 29}, "notes_on_the_results": {"notes": ["By their coarse meshes of k-points, the list's energies can be several meV off.", "The polarisation is averaged over about 0.1 eV, and is negative since it favours the minority spin.", "This is the lowest state found from 12 collinear starts. The list's distances and energies, per magnetic atom, are from rougher runs with fewer k-points, on the structure relaxed from parallel spins. With the two compared states relaxed and with the full k-points, the best other state lies 5.6 meV per magnetic atom higher. The atoms that count as magnetic here are 6/7 of the Ni."]}}